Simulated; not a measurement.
{"formula": "In2GeF6", "space_group": "P-3m1", "property": "relaxed structure and formation energy", "method": {"name": "r²SCAN", "program": "dft", "known_error": "On oxides and halides in our tests, it missed measured formation enthalpies by 0.07 eV per atom and volumes by 1% on average. Its competing phases and elements may have used any of our builds. Put on one zero, their energies agreed within 0.13 meV per atom in nine of ten, but about one magnetic run in fifty ended in another state."}, "notes": ["A learned potential took the relaxation's first steps, and DFT finished it. No distortion of lower symmetry was looked for, except any that an order of spins or orbitals brings, so the crystal may be unstable against one.", "The hull is built from a list of measured and predicted phases of these elements, in the same method. Most of those were relaxed by a learned potential and then loosely by DFT, which in a few left the potential's cell as it was.", "The formation energy is relative to tetragonal In, diamond Ge and F₂ molecules.", "Our list of phases has no other structure of this formula, so none was compared.", "The gap of a halide in r²SCAN is typically 25 to 35% too narrow, by our tests."], "values": {"formation_energy_eV_per_atom": -2.33, "energy_above_hull_meV_per_atom": 163, "cohesive_energy_eV_per_atom": 3.88, "band_gap_eV": 3.9, "gap_is_direct": false, "least_direct_gap_eV": 4.01, "density_g_per_cm3": 4.84, "volume_Å3_per_atom": 15.88, "magnetic_order": "none", "dimensions_of_bonding": 3, "is_polar": false, "nearest_neighbours_Å": {"Ge–F": 1.81, "In–F": 2.95}, "neighbours": {"In": "12 F (6 at 2.95, 3 at 3.03 and 3 at 3.12 Å) [InF₁₂ anticuboctahedron]", "Ge": "6 F at 1.81 Å [GeF₆ octahedron]", "F": "1 Ge at 1.81 Å and 4 In (2 at 2.95, 1 at 3.03 and 1 at 3.12 Å)"}, "shortest_distances_of_other_pairs_Å": {"In–Ge": 3.67, "In–In": 3.87}, "lowest_mixture_of_other_formulas": [{"formula": "InF3", "space_group": "R-3c", "share_of_atoms": 0.889, "formation_energy_eV_per_atom": -2.804, "structure_is_from": "the Materials Project"}, {"formula": "Ge", "share_of_atoms": 0.111}], "energy_above_that_mixture_meV_per_atom": 163}, "structure": {"cell": {"a": 5.814, "c": 4.88}, "sites": [["In", "2d", "1/3", "2/3", 0.3021], ["Ge", "1a", 0, 0, 0], ["F", "6i", 0.1482, 0.8518, 0.7907]], "relaxed_in": "r²SCAN", "before_relaxation": {"source": "a guess, made by putting other elements into another crystal's structure, and relaxing or resizing it with learned potentials", "space_group": "P-3m1", "cell": {"a": 5.826, "c": 4.846}, "sites": [["In", "2d", "1/3", "2/3", 0.3106], ["Ge", "1a", 0, 0, 0], ["F", "6i", 0.1477, 0.8523, 0.7881]]}}, "notes_on_the_results": {"notes": ["Through its 12 F, In shares faces with 8 In and 3 Ge, and corners with 6 In and 3 Ge. Through its 6 F, Ge shares faces with 6 In, and corners with 6 In.", "The relaxed crystal is itself among the listed phases, one built by analogy with a form of Tl₂GeF₆.", "No moments survive from a start with parallel spins.", "The band gap is indirect, from a point near k = (0.18, 0.24, 0.03) to K. At their nearest, the two edges' k-points lie 0.27 Å⁻¹ apart. The least direct gap lies at a point near k = (0.31, 0.31, 0). Here k is in the reciprocal axes of the conventional cell."]}, "run_times": {"relaxation_and_ground_state": ["The learned potential PET-MAD, first guess at the structure, which DFT may not use (9 atoms): 12 s on 4 vCPUs (AMD EPYC).", "r²SCAN single point (9 atoms, 80 k-points, spin-polarised): 10 s on 4 vCPUs (AMD EPYC).", "r²SCAN relaxation (9 atoms, 80 k-points, 7 steps): 13 s on 4 vCPUs (AMD EPYC).", "r²SCAN relaxation (9 atoms, 384 k-points, 2 steps): 6 s on 16 vCPUs (AMD EPYC).", "r²SCAN single point with band energies, 3 runs (9 atoms, 80 k-points): from 8 s (bands at 26 k-points) to 12 s (bands at 70 k-points) on 4 vCPUs (AMD EPYC), summing to 29 s.", "Together these used 5.9 vCPU-minutes."]}}